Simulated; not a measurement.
{"series": "O vacancy at the dislocations of ZnO", "what_changes": "the dislocation", "about": "These values are gathered from the members' own records, and the series may have further members that aren't given here. A pair of members is compared in the methods that have both. The methods disagree on it if two put it in opposite orders, each by more than any stated margin, and it's otherwise too close to tell if one is within that margin. Signs are counted likewise. A percentage is null where the mean size is within the margin. Agreement between methods doesn't show that they're right.", "quantities": [{"quantity": "the binding energy at the best place found, with the Fermi level at mid-gap unless a note says otherwise, in eV (positive for attraction)", "methods_and_checks": ["Plane-wave PAW DFT, on periodic arrays of dislocations 1 to 4 nm apart. r²SCAN relaxed the structures, and the other methods are single points. This kind of calculation missed its small check against measurements. In Si, r²SCAN binds neutral O 44% and neutral B 90% more strongly than measured, and neutral Au 53% more weakly, though measurements average over sites. A weaker check of sites, mostly against images of nitride alloys, passed with 9 of 10: in eight cases in GaN, AlN and diamond (four from one experiment) r²SCAN puts the solute on the observed side of the core, as its size alone would, and in GaN it picks the dislocation that gathers more Al, but not the one that gathers more Mg. Binding energies in other hosts, and the charge levels, are unchecked."], "members": [{"member": "perfect basal screw dislocation (shuffle set)", "note": "Its charge is +2 at the core and +2 in the perfect crystal.", "r²SCAN": 0.91, "HSE06": 0.97, "dielectric-dependent r²SCAN hybrid": 0.99}, {"member": "threading edge (a-type) dislocation (8 ring)", "note": "Its charge is +2 at the core and +2 in the perfect crystal.", "r²SCAN": 1.93, "HSE06": 2.02, "dielectric-dependent r²SCAN hybrid": 2.04}, {"member": "threading screw (c-type) dislocation", "note": "Its charge is +2 at the core and +2 in the perfect crystal.", "r²SCAN": 2.62, "HSE06": 2.64, "dielectric-dependent r²SCAN hybrid": 2.52}, {"member": "threading mixed (a+c) dislocation", "note": "Its charge is +2 at the core and +2 in the perfect crystal. Its record lists doubts.", "r²SCAN": 1.92, "HSE06": 2.02, "dielectric-dependent r²SCAN hybrid": 1.96}], "agreement": {"margin": 0.03, "all methods": {"on_each_member's_sign": {"agree": 4, "disagree": 0}, "on_each_pair's_order": {"agree": 5, "disagree": 0, "too_close_to_tell": 1}}, "HSE06 against r²SCAN": {"on_each_member's_sign": {"agree": 4, "disagree": 0}, "on_each_pair's_order": {"agree": 5, "disagree": 0, "too_close_to_tell": 1}, "mean_difference": 0.0675, "mean_absolute_difference_as_percent_of_the_mean_size": 3.7, "mean_absolute_difference_in_changes_between_members_as_percent_of_their_mean_size": 5.3}, "dielectric-dependent r²SCAN hybrid against r²SCAN": {"on_each_member's_sign": {"agree": 4, "disagree": 0}, "on_each_pair's_order": {"agree": 5, "disagree": 0, "too_close_to_tell": 1}, "mean_difference": 0.0325, "mean_absolute_difference_as_percent_of_the_mean_size": 4.5, "mean_absolute_difference_in_changes_between_members_as_percent_of_their_mean_size": 13.0}}}]}